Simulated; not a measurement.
{"formula": "PtAu4", "space_group": "Cmmm", "property": "relaxed structure and formation energy", "method": {"name": "r²SCAN", "program": "dft", "known_error": "On alloys and other crystals with few anions or none in our tests, it missed measured formation enthalpies by 0.05 eV per atom and volumes by 1.5% on average. Its competing phases and elements may have used any of our builds. Put on one zero, their energies agreed within 0.13 meV per atom in nine of ten, but about one magnetic run in fifty ended in another state."}, "notes": ["A learned potential took the relaxation's first steps, and DFT finished it. No distortion of lower symmetry was looked for, except any that an order of spins or orbitals brings, so the crystal may be unstable against one.", "The values with spin–orbit coupling rest on a further run, with no atom moved. All the others leave it out.", "The hull is built from a list of measured and predicted phases of these elements, in the same method. Most of those were relaxed by a learned potential and then loosely by DFT, which in a few left the potential's cell as it was.", "In our tests the cohesive energies of 22 transition metals missed by 0.4 eV per atom on average, and a compound carries its elements' errors in proportion.", "The states at the Fermi level are averaged over about 0.1 eV.", "A label such as Au1 counts that element's sites, in the structure's order.", "The formation energy is relative to fcc Pt and fcc Au."], "values": {"formation_energy_eV_per_atom": 0.066, "energy_above_hull_meV_per_atom": 66, "cohesive_energy_eV_per_atom": 3.81, "band_gap_eV": 0.0, "states_at_fermi_level_per_eV_per_atom": 0.34, "unenhanced_sommerfeld_coefficient_mJ_per_K2_per_mol_of_atoms": 0.81, "density_g_per_cm3": 18.62, "volume_Å3_per_atom": 17.53, "magnetic_order": "none", "formation_energy_with_spin_orbit_eV_per_atom": 0.063, "band_gap_with_spin_orbit_eV": 0.0, "states_at_fermi_level_with_spin_orbit_per_eV_per_atom": 0.37, "dimensions_of_bonding": 3, "is_polar": false, "nearest_neighbours_Å": {"Au–Au": 2.75, "Pt–Pt": 2.82}, "neighbours": {"Pt": "2 Pt at 2.82 Å and 10 Au (8 at 2.86 and 2 at 2.93 Å) [cuboctahedron]", "Au1": "8 Au (2 at 2.75, 2 at 2.82 and 4 at 2.86 Å) and 1 Pt at 2.93 Å", "Au2": "7 Au (2 at 2.82, 4 at 2.86 and 1 at 2.94 Å) and 4 Pt at 2.86 Å"}, "lowest_mixture_of_other_formulas": [{"formula": "Au", "share_of_atoms": 0.8}, {"formula": "Pt", "share_of_atoms": 0.2}], "energy_above_that_mixture_meV_per_atom": 66}, "structure": {"cell": {"a": 4.017, "b": 15.483, "c": 2.819}, "sites": [["Pt", "2a", 0, 0, 0], ["Au", "4i", 0, 0.1895, 0], ["Au", "4j", 0, 0.4051, 0.5]], "relaxed_in": "r²SCAN", "before_relaxation": {"source": "a calculated one from the Alexandria database", "space_group": "Cmmm", "cell": {"a": 4.073, "b": 15.559, "c": 2.851}, "sites": [["Pt", "2a", 0, 0, 0], ["Au", "4i", 0, 0.1894, 0], ["Au", "4j", 0, 0.405, 0.5]]}}, "notes_on_the_results": {"notes": ["Another structure of this formula, one from Alexandria in space group I4/m, lies 43 meV per atom below the crystal. That structure has a formation energy of 0.023 eV per atom and 17.0 Å³ per atom, and is listed with 5 atoms in its primitive cell. On its own mesh of k-points, that structure's gap is zero in r²SCAN.", "No lower state came from starting with parallel or opposed spins."]}, "run_times": {"relaxation_and_ground_state": ["The learned potential PET-MAD, first guess at the structure, which DFT may not use (5 atoms): 6 s on 4 vCPUs (AMD EPYC).", "r²SCAN single point, 10 runs: from 8 s (5 atoms, 400 k-points, spin-polarised, light settings) to 43 s (10 atoms, 200 k-points, spin-polarised, light settings) on 4 vCPUs, summing to 3.4 min.", "r²SCAN single point, 2 runs (10 atoms, spin-polarised, light settings): 13 s (240 k-points) and 13 s (216 k-points) on 16 vCPUs (Intel Xeon).", "r²SCAN relaxation (5 atoms, 440 k-points, 6 steps): 21 s on 4 vCPUs (Intel Xeon).", "r²SCAN relaxation (5 atoms, 960 k-points, 6 steps): 16 s on 16 vCPUs (Intel Xeon).", "r²SCAN single point with band energies (5 atoms, 528 k-points, bands at 390 k-points): 31 s on 4 vCPUs (Intel Xeon).", "r²SCAN single point with density of states (5 atoms, 270 k-points, 2,160-point k-mesh for the density of states): 18 s on 4 vCPUs (Intel Xeon).", "r²SCAN+SOC single point with density of states (5 atoms, 270 k-points, 2,160-point k-mesh for the density of states): 36 s on 16 vCPUs (Intel Xeon).", "Together these used 40 vCPU-minutes."]}}